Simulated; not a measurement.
{"formula": "Pa(SO4)2Cl", "space_group": "P-3m1", "property": "refractive index and optical absorption", "method": {"name": "r²SCAN by independent particles, moved to HSE06's gap, without excitons, local fields, phonons or spin–orbit coupling", "program": "dft", "known_error": "In our tests on 54 crystals with direct gaps over 1.2 eV, it missed the refractive index measured below the gap by 3% on average, while Abbe numbers were about a quarter too high, and absorption near the edge was often only half the measured."}, "notes": ["The onsets share the error of HSE06's gap. In our three tests on gaps that end in an empty f level, HSE06 without spin–orbit coupling lay 0 to 1.1 eV above the measured optical gap.", "The remaining notes are on the crystal's structure and ground state.", "Few compounds of Pa have been made, so a missing competing phase is likelier than usual.", "Where empty 5f levels set the gap, that in r²SCAN can be far narrower than a hybrid functional's, and we haven't tested it against measurement.", "With spin–orbit coupling a gap in r²SCAN is usually too narrow, so it needn't be nearer the real one than the gap without."], "caution": "Some of these results are doubtful; see the notes after them.", "structure": {"cell": {"a": 6.018, "c": 5.535}, "sites": [["Pa", "1a", 0, 0, 0], ["S", "2d", "1/3", "2/3", 0.2475], ["Cl", "1b", 0, 0, 0.5], ["O", "2d", "1/3", "2/3", 0.5045], ["O", "6i", 0.2016, 0.7984, 0.1417]], "relaxed_in": "r²SCAN", "starting_structure": "a calculated one from the Alexandria database"}, "values": {"refractive_index_at_long_wavelengths": 1.94, "electronic_permittivity": 3.75, "refractive_index_at_589_nm": 2.03, "refractive_index_at_589_nm_by_polarisation": {"across c": 1.99, "along c": 2.12}, "birefringence_at_long_wavelengths": 0.105, "birefringence_at_589_nm": 0.134, "abbe_number": 11, "onset_of_direct_absorption_at_1_per_μm_eV": 3.36, "onset_above_band_gap_eV": 0.16, "onset_of_direct_absorption_at_10_per_μm_eV": 3.55, "direct_absorption_at_589_nm_per_μm": 0, "efficiency_of_an_ideal_solar_cell_0.5_μm_thick_by_direct_absorption_percent": 1.8}, "ground_state": {"method": "r²SCAN", "program": "dft", "energy_above_hull_meV_per_atom": 0, "magnetic_order": "none"}, "notes_on_the_results": {"notes": ["Every transition is moved up by 1.12 eV, which makes the least direct gap 3.36 eV, as in HSE06. The band gap in HSE06 is 3.20 eV, and without phonons nothing is absorbed between the two.", "The transition across r²SCAN's least direct gap, at A, is weak: its Kane energy 2|p|²/m is 0.13 eV, as a mean over polarisations (0.19 across c and 0.00 along c). That is summed over the 2 transitions within about 0.03 eV of the lowest. No transition at that point up to 3.0 eV higher has a mean Kane energy of 1 eV.", "The polarisations' onsets lie close together: their spread, from where one reaches 1 per μm to where all do, is 0.08 eV.", "Up to 10 eV, the mean ε₂, smoothed by 0.1 eV, has 6 peaks, of which the lowest in energy and the most prominent are 6.0 at 4.1 eV, 2.1 at 5.4 eV, 2.1 at 6.4 eV and 2.0 at 9.1 eV.", "Local fields, which are strong in a molecule or a molecular ion, would lower the index most along its bonds, and can halve the birefringence. If p, d or f levels of Pa form a band edge, spin–orbit coupling mixes them, which can brighten a weak or forbidden transition, though not one that parity forbids. r²SCAN misplaces the f levels of Pa, so the transitions from or to them are unreliable.", "Spin–orbit coupling, which is left out, narrows the least direct gap by 0.21 eV, and may move the onsets by as much."]}, "run_times": {"this_property": ["HSE06 single point with band energies (12 atoms, 4×4×4 k-mesh, bands at 4 k-points): 54 s on 16 vCPUs (AMD EPYC).", "r²SCAN single point with independent-particle optics (12 atoms, 5×5×5 k-mesh, 90 bands, k·p interpolation between the k-points): 27 s on 4 vCPUs (AMD EPYC).", "r²SCAN single point with independent-particle optics (12 atoms, 5×5×5 k-mesh, 1 k-point for the optics, 30 empty bands): 11 s on 4 vCPUs (AMD EPYC).", "Together these used 17 vCPU-minutes."]}}